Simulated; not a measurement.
{"formula": "BaGdAuS3", "space_group": "Cmcm", "property": "magnetic ground state among collinear orders", "method": {"name": "r²SCAN", "program": "dft", "known_error": "On compounds whose moments are Gd's in our tests, it told rightly whether a magnet has a net moment or is an antiferromagnet in 74 of 88, and gave a net moment to 14 of the 68 antiferromagnets. Its competing phases and elements may have used any of our builds. Put on one zero, their energies agreed within 0.13 meV per atom in nine of ten, but about one magnetic run in fifty ended in another state."}, "notes": ["The moments are spins alone, and a site's is that within a sphere whose radius is about 0.4 of its atom's shortest bond.", "The values with spin–orbit coupling rest on a further run, with no atom moved and the spins started along c. All the others leave it out.", "The gap in r²SCAN is typically 20 to 30% too narrow, by our tests."], "caution": "Some of these results are doubtful; see the notes after them.", "structure": {"cell": {"a": 4.125, "b": 13.744, "c": 10.401}, "sites": [["Ba", "4c", 0, 0.2537, 0.25], ["Gd", "4a", 0, 0, 0], ["Au", "4c", 0, 0.5381, 0.25], ["S", "4c", 0, 0.9239, 0.25], ["S", "8f", 0, 0.3642, 0.5511]], "relaxed_in": "r²SCAN", "starting_structure": "a calculated one from the Alexandria database"}, "values": {"magnetic_order": "antiferromagnetic", "kind_of_order_is_decided_in_this_method": true, "net_moment_μB_per_formula_unit": 0.0, "site_moments_μB": {"Gd": [6.96, -6.96]}, "with_spin_orbit": {"sizes_of_spin_moments_μB": {"Gd": 6.94}}, "without_it_on_the_same_k_points": {"sizes_of_spin_moments_μB": {"Gd": 6.96}}, "list_of_orders": [{"order": "the ground state's order (spins opposed in all of the Gd–Gd pairs at 4.12 Å, all at 5.20 Å and half at 7.18 Å)", "energy_meV_per_magnetic_atom": -0.9}, {"order": "spins opposed in all of the Gd–Gd pairs at 4.12 Å, none at 5.20 Å and half at 7.18 Å", "energy_meV_per_magnetic_atom": -0.8}, {"order": "spins opposed in all of the Gd–Gd pairs at 4.12 Å, half at 5.20 Å and half at 7.18 Å", "energy_meV_per_magnetic_atom": -0.7}, {"order": "spins opposed in none of the Gd–Gd pairs at 4.12 Å, all at 5.20 Å and none at 7.18 Å", "energy_meV_per_magnetic_atom": -0.7}, {"order": "parallel spins", "energy_meV_per_magnetic_atom": 0}]}, "ground_state": {"method": "r²SCAN", "program": "dft", "energy_above_hull_meV_per_atom": 59}, "notes_on_the_results": {"notes": ["By their coarse meshes of k-points, the list's energies can be several meV off.", "The lowest orders that were compared lie within 1 meV per magnetic atom of each other, so in this method the crystal would order only below about 10 K, if at all, unless other pairs of spins couple more strongly.", "Spins are opposed in all of the Gd–Gd pairs at 4.12 Å and in all at 5.20 Å. The spins form alternating (112) layers, 3.1 Å apart.", "This is the lowest state found from nine collinear starts. The list's distances and energies, per Gd, are from rougher runs with fewer k-points, on the structure relaxed from parallel spins. With the full k-points, and relaxed only where that promised a gain, this state lies 0.6 meV per Gd below parallel spins. Relaxing this order promised next to no gain, so its structure is the one to which the parallel start relaxed. The list leaves out further states, from −0.6 up."]}}